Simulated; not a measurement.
{"formula": "CuV2Se4", "space_group": "Fd-3m", "property": "plasma frequency and Fermi velocity", "method": {"name": "r²SCAN", "program": "The DFT code and BoltzTraP2 26.3.1", "known_error": "In our tests on 28 metals, its plasma frequencies missed the measured ones by 13% in the median and were mostly too high, most of all in the magnets Fe and FeSn, at 1.7 and 2.6 times the measured."}, "notes": ["BoltzTraP2 interpolated the bands from 180 irreducible k-points. The sums over the Fermi surface are at 300 K, without spin–orbit coupling, averaged over magnetic domains. The plasma frequency is Drude's, unscreened. All electrons are taken to have one mean free path λ, which isn't calculated. Correlations that make electrons heavier are left out.", "These are the figures of the magnetic order that is given, and can change much with that order.", "The remaining notes are on the crystal's structure and ground state.", "Without a U, r²SCAN can turn an insulating sulfide or selenide with moments into a metal, as r²SCAN did GaV₄S₈ in our tests, though most such metals had no gap in HSE06 either.", "r²SCAN can give a metal moments that are too large, or that the real one lacks, and can choose the wrong order."], "caution": "The crystal's structure or ground state is in some doubt; see the notes after the results.", "structure": {"origin_choice": 2, "cell": {"a": 10.407}, "sites": [["Cu", "8a", 0.125, 0.125, 0.125], ["V", "16d", 0.5, 0.5, 0.5], ["Se", "32e", 0.2558, 0.2558, 0.2558]], "relaxed_in": "r²SCAN", "starting_structure": "a calculated one from the Alexandria database"}, "values": {"plasma_frequency_eV": 1.44, "rms_fermi_velocity_1e5_m_per_s": 1.7, "resistivity_times_mean_free_path_1e-16_ohm_m2": 49.0, "spin_polarisation_of_current_percent": -10}, "ground_state": {"method": "r²SCAN", "program": "dft", "energy_above_hull_meV_per_atom": 52, "magnetic_order": "ferromagnetic"}, "notes_on_the_results": {"notes": ["The mean plasma frequency is 0.97 eV for the majority spin and 1.07 eV for the minority spin, which add in squares. In these sums the two spins have 0.50 and 0.06 states per eV and atom, with root-mean-square velocities of 1.20 and 3.86 × 10⁵ m/s. With one relaxation time, the current's spin polarisation is 10%, in favour of the minority spin.", "The remaining notes are on the crystal's structure and ground state.", "A distortion to a lower symmetry strains the crystal by up to 2.1% and shifts atoms by up to 0.05 Å, which is averaged out in the structure that is given."]}, "run_times": {"this_property": ["r²SCAN single point with band energies, 5 runs (14 atoms, 7×7×7 k-mesh, spin-polarised): from 35 s (bands at 40 k-points) to 3.3 min (bands at 320 k-points) on 16 vCPUs (Intel Xeon), summing to 6.7 min.", "BoltzTraP2, band interpolation and Boltzmann transport, 3 runs (14 atoms, 14 bands): from 5 s (75 irreducible k-points) to 6 s (180 irreducible k-points) on 4 vCPUs (AMD EPYC), summing to 17 s.", "Together these used 1.8 vCPU-hours."]}}